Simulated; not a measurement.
{"step": "CH2C(O)CHC(C)O* → CHC(O)CHC(C)O* + H*", "face": "Rh(211)", "about": "Part of a network of reactions for the thermal atomic layer deposition of Rh on itself. The slab was cut from the crystal at rev-vdW-DF2's lattice (a = 3.811 Å), and is 8.4 Å thick, with its lowest 50% of atoms held. It has (111) terraces three atoms wide, between (100) steps. In rev-vdW-DF2's tests of this slab with Cl, CO and an adatom, a finer k-mesh than the energies' moved an energy of adsorption by up to 0.02 eV (1.3%), a wider cell (where the site was the same) by 0.006 eV (0.4%), and more held layers by 0.03 eV (1.7%), where the percentages are of those energies' mean size. The clean slab has no moment in rev-vdW-DF2, but r²SCAN+rVV10 has a magnetic state that is 2 meV an atom lower, which isn't used.", "method": "Plane-wave PAW DFT in our DFT code. rev-vdW-DF2 made the structures and vibrations, from starts that learned potentials proposed, and r²SCAN+rVV10, optB88-vdW and RPBE are single points on those structures. optB88-vdW is close kin to rev-vdW-DF2, so their agreement shows little, and RPBE has no dispersion, so it binds large fragments too weakly. A star marks what is adsorbed. Each fragment is alone in its cell on a clean face, where a film that grows is crowded and rough. Energies are electronic, with no zero-point energy unless they say so. The slab is Rh72, with its lowest 36 atoms held, in a cell of 1.07 nm² by 25 Å, with a dipole correction. Its k-mesh is 2×2 shifted for structures and 3×3 for energies, which are extrapolated from a Gaussian smearing of 0.2 eV. Each energy had a search for lower electronic states. rev-vdW-DF2's also tested for a magnet, and the other methods have spin only where it found one. Wavenumbers are with the slab held still, so by the reduced mass the stretch of a bond to one of its atoms is too low, by up to about half where that atom is much the lighter. Reactants and products are each at their lowest found, and apart, from runs that aren't among those timed here. Atoms count as bonded within 1.22 times the sum of their covalent radii plus 0.1 Å, and hollows of different stacking aren't told apart.", "search": "The learned potential PET-MAD began 18 scans and 40 guesses with the bonds half made, and refined the lowest, which it also tried at 24 other places. Another learned potential climbed from 32 copies of the lowest tops. DFT tried 2 of the lowest paths, and a lower one may exist. Moves between sites and conformers are taken to be faster than the step. One calculator jumped between all these structures, which is the likely cause of any warning on its trajectory's energy.", "known_errors": ["Against 15 barriers of small molecules on Ru, Rh, Ir and NiAl, derived from measurements (three are those of functionals that match molecular beams, one of them RPBE), the mean absolute error was 0.41 eV (46% of the mean size) in rev-vdW-DF2, 0.50 (55%) in r²SCAN+rVV10, 0.35 (39%) in optB88-vdW and 0.16 (18%) in RPBE. On average rev-vdW-DF2 put the 7 from the gas 0.56 eV (77%) too low, the 5 splittings on the surface 0.29 eV (31%) too low and the 3 recombinations 0.28 eV (22%) too high. In rev-vdW-DF2, 29 differences between them of over 0.2 eV (0.87 on average) were 58% off, and 86% had the right sign. So rev-vdW-DF2 missed our pass mark (0.2 eV and 25%, with differences under 50% off and 85% right in sign). RPBE met it. Trends between faces are barely tested. No measured case had a halogen, a precursor or a large ligand, or was on Mo or a silicide.", "A random 162 steps were searched again on PET-MAD alone, about three times as hard and from another seed. In rev-vdW-DF2 its top was over 0.1 eV lower (about 14% of a typical barrier) in 24, and that much higher in 11. Only 10 of the lower ones were converged saddles that lead to the products, and those were at most 0.5 eV lower.", "As a test of the program alone, VASP made r²SCAN+rVV10 single points on the same structures for 1099 steps of smaller fragments without spin. Its barriers differed from our DFT code's by a mean 0.004 eV (0.6% of their mean size), and by at most 0.03."], "outcome": "The top is a saddle that was converged on DFT's forces, with a negative curvature along its mode. DFT relaxations from its two sides gave the structures before and after it. Those could stop at 0.05 eV/Å, so either may be a shelf and no true minimum.", "top_above_the_reactants_eV": {"rev-vdW-DF2": 0.86, "r²SCAN+rVV10": 0.85, "optB88-vdW": 0.99, "RPBE": 1.09, "range": "0.24 eV, 25% of their mean size (0.14 eV without RPBE)"}, "reaction_energy_eV": {"rev-vdW-DF2": 0.17, "r²SCAN+rVV10": 0.09, "optB88-vdW": 0.29, "RPBE": 0.39, "range": "0.30 eV, 128% of their mean size (0.20 eV without RPBE)", "signs": "agree"}, "rates": {"about": "By transition-state theory, at kT/h over the highest in free energy of the top and the two sides, with no tunnelling, diffusion or count of equivalent paths. Where two fragments meet, a constant is per site, and is to be multiplied by both coverages. The adsorbate's atoms vibrate harmonically on a rigid slab, with imaginary modes and those under 50 cm⁻¹ raised to that, which understates the entropy of what is loosely bound.", "°C": [200, 300, 400], "forward": {"rev-vdW-DF2_zero_point_change_to_the_top_eV": -0.16, "rev-vdW-DF2_prefactor_over_the_top_at_300_°C_per_s": "6.6e+12", "log10_rate_constant_per_s": {"rev-vdW-DF2": [5.3, 6.6, 7.6], "r²SCAN+rVV10": [5.4, 6.7, 7.7], "optB88-vdW": [4.0, 5.6, 6.7], "RPBE": [2.9, 4.7, 6.0], "range": [2.5, 2.0, 1.7], "range_without_RPBE": [1.4, 1.1, 1.0]}}, "backward": {"rev-vdW-DF2_zero_point_change_to_the_top_eV": -0.01, "rev-vdW-DF2_prefactor_over_the_top_at_300_°C_per_s": "8.8e+12", "log10_rate_constant_per_s": {"rev-vdW-DF2": [5.6, 6.9, 7.8], "r²SCAN+rVV10": [4.9, 6.3, 7.3], "optB88-vdW": [5.5, 6.9, 7.8], "RPBE": [5.6, 6.9, 7.8], "range": [0.7, 0.6, 0.5], "range_without_RPBE": [0.7, 0.6, 0.5]}}}, "in_rev-vdW-DF2": {"apart": {"CH2C(O)CHC(C)O*": "C to 3 Rh; C to 1 Rh (×3); O to 1 Rh (×2)", "CHC(O)CHC(C)O*": "C to 3 Rh; C to 1 Rh (×2); O to 1 Rh (×2); C to 2 Rh", "H*": "H to 2 Rh"}, "along_the_path": {"before": {"eV_against_the_top_on_the_structures_mesh": -0.88, "parting_C7–H8_Å": 1.1, "bonded": "C to 3 Rh; C to 1 Rh (×3); O to 1 Rh (×2)"}, "top": {"eV_against_the_top_on_the_structures_mesh": 0.0, "parting_C7–H8_Å": 1.61, "bonded": "C to 3 Rh; C to 1 Rh (×2); O to 1 Rh (×2); C to 2 Rh; H to 1 Rh"}, "after": {"eV_against_the_top_on_the_structures_mesh": -0.57, "parting_C7–H8_Å": 2.61, "bonded": "C to 3 Rh; C to 1 Rh (×2); O to 1 Rh (×2); C to 2 Rh; H to 2 Rh"}}, "at_the_top": {"bonds_to_the_slab_Å": {"C1–Rh(s)": [1.98, 1.99, 2.01], "C2–Rh(s)": [2.38], "O3–Rh(s)": [2.08], "C4–Rh(s)": [2.13], "C7–Rh(s)": [2.06, 2.13], "H8–Rh(s)": [1.63], "O10–Rh(s)": [2.14]}, "own_bonds_Å": {"C1–C2": 1.48, "C2–O3": 1.31, "C2–C4": 1.45, "C4–C6": 1.49, "C6–C7": 1.47, "C6–O10": 1.28}, "bader_charge_e": -1.09, "bader_charges_e": {"C1": -0.32, "C2": 0.68, "O3": -1.01, "C4": -0.11, "C6": 0.8, "C7": -0.22, "O10": -1.06}, "work_function_eV": {"clean": 5.15, "with_it": 5.14}, "d_band_centre_of_the_bonded_atoms_when_clean_eV": -1.77, "largest_move_of_a_slab_atom_Å": 0.12, "wavenumbers_cm-1": "823i 130 201 234 250 280 314 339 373 402 435 492 527 584 608 625 669 748 860 887 947 1098 1125 1189 1223 1316 1363 1818 2960 3019", "structure_Å": "C1 0.00 0.00 0.03; C2 -0.70 -0.55 1.21; O3 -0.25 -1.66 1.75; C4 -1.93 0.09 1.63; H5 -2.43 -0.28 2.54; C6 -2.17 1.52 1.27; C7 -3.50 1.96 0.84; H8 -4.60 1.06 1.61; H9 -3.82 2.92 1.29; O10 -1.22 2.36 1.33; Rh(s) -1.26 0.59 -1.41; Rh(s) 0.85 -1.16 -1.34; Rh(s) 1.21 1.42 -0.61; Rh(s) -2.70 -1.12 0.06; Rh(s) -0.58 -2.89 0.10; Rh(s) -3.32 2.31 -1.26; Rh(s) -4.79 0.55 0.08; Rh(s) -0.89 3.18 -0.62"}}, "run_times": ["a search for a fragment's poses with the learned potential PET-MAD (82 atoms): 904 s on 16 vCPUs (Intel Xeon).", "a search for a step's saddles with the learned potential PET-MAD (82 atoms): 1,261 s on 16 vCPUs (Intel Xeon).", "rev-vdW-DF2 search for a saddle and its ends in our DFT code, with the learned potential PET-MAD choosing the steps (82 atoms): 755 s on 16 vCPUs (AMD EPYC).", "rev-vdW-DF2 relaxation of a slab in our DFT code (72 atoms): 34 s on 16 vCPUs (AMD EPYC).", "rev-vdW-DF2 single point on a slab in our DFT code, with a search for lower electronic states, 3 runs (72 to 82 atoms): 25 to 1,362 s each on 16 vCPUs (AMD EPYC, Intel Xeon).", "r²SCAN+rVV10 single point on a slab in our DFT code, with a search for lower electronic states, 2 runs (72 to 82 atoms): 122 to 268 s each on 16 vCPUs (AMD EPYC, Intel Xeon).", "optB88-vdW single point on a slab in our DFT code, with a search for lower electronic states, 2 runs (72 to 82 atoms): 38 to 115 s each on 16 vCPUs (AMD EPYC, Intel Xeon).", "RPBE single point on a slab in our DFT code, with a search for lower electronic states, 2 runs (72 to 82 atoms): 29 to 45 s each on 16 vCPUs (AMD EPYC).", "searches for saddles and their ends with a learned potential, and not DFT (82 atoms): 27 s on one shared H100.", "rev-vdW-DF2 force constants of an adsorbate by finite differences in our DFT code, 2 runs (82 atoms): 461 to 732 s each on 16 vCPUs (AMD EPYC, Intel Xeon)."]}